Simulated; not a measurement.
{"formula": "BaGeTeO6", "space_group": "P-6c2", "property": "lattice thermal conductivity", "of": {"temperature_K": 300}, "method": {"name": "the phonons' Boltzmann equation with three-phonon, four-phonon and isotope scattering, and wave-like tunnelling between branches, on forces from r²SCAN", "program": "The DFT code, phono3py 4.13 and FourPhonon 1.3, with our own scripts for the force constants", "known_error": "In our test of r²SCAN near 300 K on 44 crystals that are bonded in three dimensions, it lay typically 13% above single crystals' measured values and 50% above polycrystals', and one in ten was off by a factor of 2."}, "notes": ["The crystal is taken as perfectly ordered, and any mixing of its elements on one kind of site, as in a solid solution, would usually lower the conductivity, and greatly if their masses differ widely.", "The conductivity is a mean over directions, for the perfect lattice as it is at 0 K, whether or not that survives to this temperature.", "The force constants were fitted to the forces in 78 randomly displaced supercells, with Born charges found by perturbation theory with r²SCAN.", "The strongest bonds set the cubic forces' share, which says little of a loosely held atom.", "The carriers' medians are weighted by the heat that each mode carries, and that of the free path needn't be the product of the other two. These medians follow whichever modes still carry the heat, so more scattering can raise them.", "The carriers' speed along a direction is only its part that way, and the figures that name no direction are of the mean.", "Branches are counted from the lowest at each wavevector.", "The phonons' mesh has 405 wavevectors, and a listed mode's share of the heat is that of all its equivalent wavevectors together. The modes nearest Γ also stand for the longer waves that the mesh misses, so their shares, and those of the lowest frequencies, depend on the mesh.", "Tunnelling between branches is in the conductivity, and is left out of the shares of the heat and of the medians.", "The grains' walls are taken to scatter every phonon. The values by axis within one grain have the bulk crystal's tunnelling.", "Wavevectors q are in the reciprocal axes of the conventional cell.", "The values leave out spin–orbit coupling.", "The remaining notes are on the crystal's structure and ground state.", "The gap in r²SCAN is typically 20 to 30% too narrow, by our tests."], "structure": {"cell": {"a": 5.109, "c": 11.669}, "sites": [["Ba", "2b", 0, 0, 0.25], ["Ge", "2c", "1/3", "2/3", 0], ["Te", "2e", "2/3", "1/3", 0], ["O", "12l", 0.0039, 0.3885, 0.093]], "relaxed_in": "r²SCAN", "starting_structure": "a calculated one from the Open Quantum Materials Database"}, "values": {"conductivity_W_per_m_K": 9.8, "conductivity_by_axis_W_per_m_K": {"a": 12, "b": 12, "c": 5.8}, "isotopically_pure_conductivity_W_per_m_K": 10, "conductivity_in_100_nm_grains_W_per_m_K": 6.2, "conductivity_by_axis_within_one_100_nm_grain_W_per_m_K": {"a": 7.6, "b": 7.6, "c": 3.4}, "frequency_below_which_heat_is_carried_in_100_nm_grains_cm-1": {"50%": 86, "90%": 297}, "percent_of_heat_by_the_lowest_three_branches_in_100_nm_grains": 37, "lattice_thermal_diffusivity_mm2_per_s": 4.7, "isochoric_heat_capacity_MJ_per_m3_K": 2.07, "heat_carriers": {"median_free_path_nm": 36, "median_speed_km_per_s": 2.7, "median_lifetime_ps": 16, "percent_of_heat_capacity_that_carries_half_the_heat": 2.1}, "heat_carriers_along_the_best_direction": {"median_speed_km_per_s": 2.2, "median_lifetime_ps": 14, "percent_of_heat_capacity_that_carries_half_the_heat": 1.5}, "heat_carriers_along_the_worst_direction": {"median_speed_km_per_s": 2.1, "median_lifetime_ps": 22, "percent_of_heat_capacity_that_carries_half_the_heat": 0.53}, "frequency_below_which_heat_is_carried_cm-1": {"50%": 67, "90%": 258}, "percent_of_heat_by_frequency_cm-1": {"0 to 50": 26, "50 to 100": 44, "100 to 150": 10, "150 to 200": 8, "200 to 250": 2, "250 to 300": 4, "300 to 350": 3, "over 350": 3}, "percent_of_heat_by_branch": {"1": 11, "2": 21, "3": 22, "4": 6, "5": 8, "6": 3, "7 to 54": 29}, "modes_that_carry_the_most_heat": [{"branch": 3, "at": "q = (1/9, 0, 0)", "equivalent_wavevectors": 6, "frequency_cm-1": 52, "speed_km_per_s": 5.8, "lifetime_ps": 49, "percent_of_heat": 8.1}, {"branch": 2, "at": "q = (1/9, 0, 0)", "equivalent_wavevectors": 6, "frequency_cm-1": 27, "speed_km_per_s": 3.0, "lifetime_ps": 140, "percent_of_heat": 5.9}, {"branch": 3, "at": "q = (1/9, 0, 1/5)", "equivalent_wavevectors": 12, "frequency_cm-1": 56, "speed_km_per_s": 5.2, "lifetime_ps": 24, "percent_of_heat": 5.0}, {"branch": 2, "at": "q = (1/9, 0, 1/5)", "equivalent_wavevectors": 12, "frequency_cm-1": 30, "speed_km_per_s": 2.9, "lifetime_ps": 47, "percent_of_heat": 3.1}, {"branch": 2, "at": "q = (1/9, 0, 2/5)", "equivalent_wavevectors": 12, "frequency_cm-1": 43, "speed_km_per_s": 2.7, "lifetime_ps": 67, "percent_of_heat": 3.0}, {"branch": 1, "at": "q = (1/9, 0, 1/5)", "equivalent_wavevectors": 12, "frequency_cm-1": 30, "speed_km_per_s": 2.9, "lifetime_ps": 43, "percent_of_heat": 2.8}, {"branch": 3, "at": "q = (0, 0, 1/5)", "equivalent_wavevectors": 2, "frequency_cm-1": 27, "speed_km_per_s": 4.7, "lifetime_ps": 110, "percent_of_heat": 2.7}, {"branch": 2, "at": "q = (1/9, 1/9, 1/5)", "equivalent_wavevectors": 12, "frequency_cm-1": 48, "speed_km_per_s": 2.8, "lifetime_ps": 33, "percent_of_heat": 1.7}], "heat_capacity_weighted_anharmonic_linewidth_percent_of_frequency": 1.0, "cubic_forces_at_classical_thermal_displacements_percent_of_harmonic": 12, "four_phonon_percent_of_heat_carrying_phonons_scattering": 4, "tunnelling_percent_of_conductivity": 3}, "ground_state": {"method": "r²SCAN", "program": "dft", "energy_above_hull_meV_per_atom": 0, "magnetic_order": "none"}, "notes_on_the_results": {"notes": ["The conductivity would be 4% higher without four-phonon scattering, and 2% lower in the relaxation-time approximation.", "Our own correction for the longest sound waves, which phono3py's mesh samples poorly, gives 12% of the conductivity.", "Tunnelling isn't calculated again for the mean values without four-phonon scattering, with one isotope of each element and in grains, but is held at 0.25 W/(m K).", "By the fitted force constants, the lowest optical mode at Γ is 56 cm⁻¹, moving the atoms mostly perpendicular to c, with 43% of its kinetic energy on Te, 33% on O and 24% on Ge; and the lowest mode of the waves that double the cell, at A, is 34 cm⁻¹, moving the atoms mostly perpendicular to c, with 32% of its kinetic energy on Te, 26% on Ba, 24% on O and 18% on Ge. Under 40 cm⁻¹ the fit can be off by tens of cm⁻¹, and can hide a weak instability.", "A separate calculation of its harmonic spectrum, by frozen waves, found no imaginary mode at its own wavevectors."]}, "run_times": {"this_property": ["Drawing of randomly displaced supercells: 2 s on 4 vCPUs (Intel Xeon).", "r²SCAN single point, 50 runs: from 14 s (54 atoms, 3 k-points) to 30 s (90 atoms, 2 k-points) on 4 vCPUs (AMD EPYC), summing to 19 min.", "r²SCAN single point, 32 runs: from 6 s (90 atoms, 3 k-points) to 23 s (90 atoms, 2×2×2 k-mesh) on 16 vCPUs (AMD EPYC), summing to 5.9 min.", "r²SCAN DFPT permittivity and Born charges with their ground state (18 atoms, 50 k-points, further k-points of its own for the field's response): 37 s on 4 vCPUs (Intel Xeon 6975P-C).", "phono3py and FourPhonon, phonon Boltzmann transport with three-phonon scattering and randomly sampled four-phonon processes, after a fit of force constants to given forces (18 atoms, 405 three-phonon q-points): 3.7 min on 16 vCPUs (AMD EPYC).", "Together these used 3.8 vCPU-hours."]}}